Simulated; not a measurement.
{"formula": "Y2CoB10", "space_group": "Pbam", "property": "optical response and colour of a metal", "method": {"name": "r²SCAN", "program": "dft", "known_error": "In our tests on 21 metals, its reflectance near 633 nm missed the measured one by 4 percentage points in the median, but by 19 to 28 in copper, TiN and AuAl₂, and in an earlier test by 38 in VN."}, "notes": ["The spectrum is that of independent particles, without local fields or spin–orbit coupling. The free electrons' damping isn't calculated, but taken as 0.1 eV. The transitions between bands are smeared by 0.1 eV, and their lifetimes, which would smooth peaks and dips, are left out.", "A reflectance is a flat surface's at normal incidence, and the colour is that of its mirror reflection in daylight. They and ε are means over polarisations. The film is free-standing and has that mean ε, and the sunlight is AM1.5G. The sphere is far smaller than the wavelength, and a value for a range is a mean over photon energy.", "The lowest plasmon is taken as the first energy at which ε₁ rises through zero with an ε₂ under 2, or under 5 if that zero is sharp. The strongest peak of energy loss can lie far higher. Over 8 eV ε₁ often grazes zero, so the plasmon can be many eV wide, and another zero could have counted. Its energy hasn't been tested against measurement."], "values": {"unscreened_plasma_energy_of_free_electrons_eV": 3.24, "least_unscreened_plasma_energy_over_polarisations_eV": 2.66, "polarisation_of_plasmon_and_onset": "along c", "lowest_plasmon_eV": 19.48, "interband_onset_eV": null, "reflectance_percent": {"450 nm": 38, "550 nm": 38, "633 nm": 38, "650 nm": 38}, "permittivity_at_633_nm": {"ε1": 9.2, "ε2": 11}, "interband_ε2": {"0.5 eV": 13, "0.75 eV": 12, "1 eV": 14, "1.25 eV": 9.5, "1.5 eV": 9.1, "2 eV": 11, "3 eV": 12, "5 eV": 8.3}, "colour_CIELAB": {"L*": 68, "a*": 1, "b*": 0, "C*": 1}, "sunlight_absorbed_by_an_opaque_piece_percent": 59, "daylight_through_a_10_nm_film_percent": 35, "width_of_hyperbolic_range_eV": 0.0, "absorption_of_a_small_sphere_in_water_um2_per_um3": {"400 to 700 nm": 12, "700 to 1350 nm": 7.7}, "mean_interband_ε2_from_800_to_2500_nm": 12}, "structure": {"cell": {"a": 5.533, "b": 11.05, "c": 4.138}, "sites": [["Y", "4g", 0.2001, 0.367, 0], ["Co", "2b", 0, 0, 0.5], ["B", "4h", 0.0286, 0.1857, 0.5], ["B", "4h", 0.1284, 0.5399, 0.5], ["B", "4h", 0.1595, 0.6981, 0.5], ["B", "8i", 0.1995, 0.1128, 0.2004]], "relaxed_in": "r²SCAN", "starting_structure": "a calculated one from the Alexandria database"}, "ground_state": {"method": "r²SCAN", "program": "dft", "energy_above_hull_meV_per_atom": 0, "magnetic_order": "none"}, "notes_on_the_results": {"notes": ["The DFT code found the electrons' ground state again for the spectrum, with its own PAW datasets, at the structure that an earlier build had relaxed. The spectrum's ε₁ includes, at each photon energy, the part from the empty bands above those that are summed, and from the atoms' cores where their datasets allow that.", "The free electrons' plasma energy is 3.24 eV (2.7 along a, 2.9 along b and 4.0 along c). The plasmon is given for light polarised along c, where the crystal conducts best. That polarisation's ε₁ first rises through zero at 1.28 eV, but with an ε₂ of 7.4 that is too damped to count as a plasmon. The lowest zero that is sharp, or has little loss, is the plasmon at 19.48 eV.", "Up to 8 eV, the mean ε₂ of the transitions between bands has local peaks of 15 at 0.9 eV and 12 at 2.9 eV. For light polarised along c, the ε₂ of the transitions between bands is already over 1 at 0.3 eV, the lowest energy that is looked at, so no onset is given. A clear window, in which it stays under 1 just above the plasmon, is looked for only where the plasmon lies under 5 eV.", "At 633 nm, depending on the polarisation, it reflects 41% along a, 41% along b and 33% along c, a contrast of 9 points by the unrounded values.", "Between 0.5 and 5 eV, a small sphere of it in water absorbs with its most prominent peak at 1.24 eV, where its cross-section for each volume is 9.5 μm² per μm³ and ε is −1.0 + 7.8i for the polarisation that absorbs most. By 5 eV that cross-section has risen further, to 38. The sphere's plasmon needs ε₁ near −3.5 and a small ε₂.", "From 6.56 eV to 8 eV, the highest that is looked at, ε₁ is negative for one polarisation and positive for another, and that is the widest of several such stretches. But to count as hyperbolic it has to be larger in size than ε₂ in both, and no such range is 0.05 eV wide. Within that stretch it comes nearest at 7.83 eV, where ε is −0.36 + 5.2i along a, 0.38 + 5.4i along b and −0.01 + 6.1i along c.", "ε₁ only grazes zero at the plasmon of 19.48 eV, so a small change in ε₁ would remove that crossing. At energies just above the plasmon it stays under 0.01, and it turns negative again at 19.65 eV. Its widest positive stretch after that is from 20.46 eV to the spectrum's end, at 23.93 eV."]}, "run_times": {"this_property": ["r²SCAN single point with independent-particle optics (26 atoms, 240 k-points, 120 empty bands, k·p interpolation between 120 of the k-points): 58 s on 16 vCPUs (Intel Xeon)."]}}